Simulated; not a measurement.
{"material": "amorphous Ge₃₅Sb₂₁Se₄₄", "nominal_atomic_percent": {"Ge": 35.0, "Sb": 21.0, "Se": 44.0}, "how_its_cells_were_made": "A learned potential (a NEP) cooled 6 melts of about 100 atoms (starting temperature 1200 K) at 0.7 K/ps, under 0.3 GPa, and another, PET-MAD, annealed them. VASP, in r²SCAN+rVV10 without spin, then relaxed each glass's atoms and volume at 0 K. The melts were cooled under a load, which was chosen to bring six trial glasses near their measured densities. So fast a quench leaves more disorder than a real glass has, and the composition may really crystallise or unmix.", "cells": 6, "density": {"method": "The volume that VASP's r²SCAN+rVV10 gave after the learned potential's quench.", "known_error": "It was about 4% under the measured density in 32 chalcogenide glasses and films.", "g_per_cm3": 5.01}, "thermal_conductivity": {"method": "Calculated by the harmonic theory of Allen and Feldman, in r²SCAN+rVV10 without spin, by our plane-wave PAW DFT code. That relaxed each cell's atoms again at its volume, to 0.003 eV/Å, and found its force constants by perturbation theory, at 300 eV and Γ. They were interpolated to 4×4×4 wavevectors, with the long-ranged forces of the Born charges. Those forces are left out in cells 1, 2, 4, 5 and 6, and the levels there are smeared by 0.05 eV. A mode's diffusivity sums its couplings to the others by the heat flux, and we gave that sum's delta function a Gaussian's standard deviation of 0.37 to 0.41 meV, which is four spacings of the lower half of the modes. The modes have Bose–Einstein statistics, and the structure is frozen at every temperature. Anharmonicity, the long free paths of sound waves, any electrons' heat and a film's interfaces are left out.", "known_error": "It usually reads low, and it failed its check on changes. For about 35 chalcogenide glasses and films at room temperature, it gave a median of about 0.75 of the measured value, and 0.6 to 1.15 for eight in ten. Most bulk selenides read about 0.7, as did Ge₂Sb₂Te₅, the best-measured film, while one laboratory's films and two Te-rich glasses mostly read high. It followed the changes among bulk Ge–Ga–Se glasses, but among like tellurides it did worse than assuming none. Other temperatures are unchecked, and many such glasses soften or crystallise below 600 K.", "numerical_tests": "In tests on about ten chalcogenide cells, another k-point moved the value at 300 K by up to 4%, and the recommended 500 eV by about 1% at most. Leaving out the Born charges' forces lowered it by 2 to 6%. VASP's force constants, with our own sum, gave 7% more in one cell. Twice the atoms moved GeSe₂'s by −1 ± 3%.", "cautions": ["Some of these results are doubtful; see the notes after them."], "at_300_k_w_per_m_k": 0.177, "its_standard_error_over_the_cells": 0.003, "by_cell_at_300_k_w_per_m_k": {"1": 0.171, "2": 0.187, "3": 0.177, "4": 0.167, "5": 0.183, "6": 0.175}, "thermal_diffusivity_at_300_k_mm2_per_s": 0.127, "by_temperature_w_per_m_k": {"100 K": 0.161, "150 K": 0.17, "200 K": 0.174, "250 K": 0.176, "300 K": 0.177, "400 K": 0.178, "500 K": 0.178, "600 K": 0.178}, "notes_on_the_results": {"cautions": ["In cells 2 and 4, some interpolated modes away from Γ are imaginary, and are left out.", "In cell 2, halving or doubling the Gaussian changes the value at 300 K by 18%.", "In cell 2, halving or doubling the Gaussian changes the value at 100 K by 20%.", "Cell 6: Its response to a field was very uneven, or off by over 10% by the program's estimate, so it was run again without the field."]}}, "minimum_thermal_conductivity": {"method": "Cahill and Pohl's formula, for comparison, with the speeds of sound from Voigt's averages of VASP's r²SCAN+rVV10 elastic constants. For those a learned potential proposed how the ions follow a strain.", "known_error": "It reads high. For about 35 chalcogenides, the value at 300 K was a median 1.3 times the measured one, and 1.1 to 2.1 for eight in ten. Such cells' Young's moduli average about 14% under the measured ones, so the speeds are probably a little low.", "longitudinal_and_transverse_speeds_km_per_s": [2.67, 1.46], "at_300_k_w_per_m_k": 0.33, "at_high_temperature_w_per_m_k": 0.33}, "thermodynamics": {"method": "Our harmonic sums over the same r²SCAN+rVV10 modes of our DFT code, at constant volume.", "known_error": "They weren't checked against measurements. They leave out anharmonicity, expansion, the glass transition and the configurational entropy.", "heat_capacity_j_per_g_k": {"100 K": 0.21, "150 K": 0.247, "200 K": 0.264, "250 K": 0.273, "300 K": 0.278, "400 K": 0.283, "500 K": 0.286, "600 K": 0.288}, "vibrational_entropy_at_300_k_j_per_k_and_mole_of_atoms": 41.6, "zero_point_energy_mev_per_atom": 25.0}, "vibrations": {"method": "Our sums over the same harmonic r²SCAN+rVV10 modes and Allen–Feldman diffusivities of our DFT code, with the cells pooled. A participation ratio is 1 where all atoms share a mode's energy equally.", "known_error": "They weren't checked against measurements. In four cells of various glasses, VASP's wavenumbers agreed within about 5 cm⁻¹ (root mean square). So small a cell describes the lowest band poorly, and overstates a localised mode's participation ratio.", "columns": ["per cent of the modes", "their mean diffusivity in mm²/s", "per cent of the conductivity at 300 K", "their mean participation ratio at Γ", "per cent of the infrared intensity at Γ, by the Born charges of cell 3"], "by_wavenumber_per_cm": {"0 to 20": [1.7, 0.719, 9.7, 0.31, 0.6], "20 to 40": [7.4, 0.341, 20.7, 0.44, 2.8], "40 to 60": [11.0, 0.247, 22.4, 0.49, 4.0], "60 to 80": [12.3, 0.186, 18.7, 0.47, 5.9], "80 to 100": [11.0, 0.135, 12.1, 0.45, 5.6], "100 to 120": [7.3, 0.092, 5.4, 0.35, 7.6], "120 to 140": [5.1, 0.053, 2.2, 0.24, 6.9], "140 to 160": [6.1, 0.04, 1.9, 0.19, 8.8], "160 to 180": [6.1, 0.032, 1.5, 0.18, 9.3], "180 to 200": [7.1, 0.032, 1.7, 0.17, 10.6], "200 to 220": [7.1, 0.029, 1.6, 0.14, 6.1], "220 to 240": [5.3, 0.019, 0.8, 0.11, 10.1], "240 to 260": [5.4, 0.017, 0.7, 0.1, 7.4], "260 to 280": [4.2, 0.014, 0.4, 0.08, 8.0], "280 to 300": [2.8, 0.006, 0.1, 0.05, 6.3], "300 to 320": [0.2, 0.002, 0.0, 0.03, 0.0]}}, "run_times": ["r²SCAN+rVV10 relaxation, perturbation theory and Allen–Feldman sums in our DFT code, 5 runs (97 to 103 atoms): 822 to 1,142 s each on 16 vCPUs (AMD EPYC).", "r²SCAN+rVV10 relaxation, perturbation theory with a field and Allen–Feldman sums in our DFT code, 2 runs (97 to 103 atoms): 817 to 1,231 s each on 16 vCPUs (AMD EPYC)."]}